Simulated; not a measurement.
{"formula": "ZnGeAsP", "space_group": "Cc", "property": "Seebeck coefficient against doping and temperature", "of": {"carriers": "holes"}, "method": {"name": "Boltzmann equation at a constant relaxation time, on HSE06's bands with spin–orbit coupling, as our own script fitted them to its levels and r²SCAN's", "program": "The DFT code and BoltzTraP2 26.3.1", "known_error": "In our only tests with gaps over 1 eV in r²SCAN, on three oxides and TiCoSb, whose gaps reach 2.2 eV, it fell short of all 14 measured coefficients, typically by a third."}, "notes": ["BoltzTraP2 interpolated the bands from 608 k-points that symmetry leaves distinct, and misses further points near the edges by about 2 meV.", "Each mass is that of one parabolic band with as many holes and the same conductivity or Seebeck coefficient.", "The values without an axis are for grains of all orientations side by side. In so low a symmetry the axes are the conductivity's principal ones, which are found anew at each doping and temperature.", "While one sign of carrier conducts, the coefficient depends on how the relaxation time changes with energy, and not on its length. The second set of values has scattering in proportion to the density of states, which in doped crystals missed measurements by more, nearly always falling short, and sometimes had the wrong sign.", "Doping only moves the Fermi level in the static crystal's bands, which is crude at 10²¹ per cm³. Phonon drag and polarons are left out, and whether the crystal can be so doped or so heated isn't calculated.", "The remaining notes are on the crystal's structure and ground state.", "The gap in r²SCAN is typically 20 to 30% too narrow, by our tests."], "values": {"net_doping_per_cm3": [1e+18, 1e+19, 1e+20, 1e+21], "seebeck_coefficient_microvolt_per_K": {"300 K": [407, 235, 111, 41], "600 K": [561, 368, 198, 78], "900 K": [642, 445, 259, 110]}, "seebeck_coefficient_with_scattering_by_density_of_states_microvolt_per_K": {"300 K": [275, 115, 48, 21], "600 K": [426, 238, 104, 38], "900 K": [517, 323, 157, 56]}, "seebeck_coefficient_by_axis_microvolt_per_K": {"best conducting": {"300 K": [385, 221, 114, 39], "600 K": [557, 365, 199, 76], "900 K": [640, 444, 259, 108]}, "second": {"300 K": [422, 244, 109, 41], "600 K": [563, 368, 196, 79], "900 K": [641, 444, 258, 111]}, "third": {"300 K": [422, 242, 112, 41], "600 K": [563, 370, 199, 79], "900 K": [644, 447, 261, 111]}}, "conductivity_over_relaxation_time_1e18_per_ohm_m_s": {"300 K": [0.074, 0.69, 6.2, 58], "600 K": [0.064, 0.63, 6.1, 56], "900 K": [0.06, 0.6, 5.9, 55]}, "conductivity_over_relaxation_time_by_axis_1e18_per_ohm_m_s": {"best conducting": {"300 K": [0.091, 0.8, 6.8, 64], "600 K": [0.072, 0.71, 6.7, 62], "900 K": [0.067, 0.67, 6.5, 60]}, "second": {"300 K": [0.068, 0.67, 6.3, 56], "600 K": [0.063, 0.62, 6.0, 55], "900 K": [0.059, 0.59, 5.8, 54]}, "third": {"300 K": [0.062, 0.61, 5.6, 53], "600 K": [0.057, 0.57, 5.5, 52], "900 K": [0.054, 0.54, 5.3, 50]}}, "undoped_seebeck_coefficient_microvolt_per_K": {"900 K": -232}, "undoped_seebeck_coefficient_with_scattering_by_density_of_states_microvolt_per_K": {"900 K": -31}, "undoped_seebeck_coefficient_by_axis_microvolt_per_K": {"best conducting": {"900 K": -215}, "second": {"900 K": -239}, "third": {"900 K": -243}}, "undoped_conductivity_over_relaxation_time_1e18_per_ohm_m_s": {"900 K": 0.00051}, "undoped_conductivity_over_relaxation_time_by_axis_1e18_per_ohm_m_s": {"best conducting": {"900 K": 0.00052}, "second": {"900 K": 0.0005}, "third": {"900 K": 0.0005}}, "undoped_carriers_of_each_sign_per_cm3": {"900 K": 3400000000000000.0}, "fermi_level_below_the_valence_band_top_eV": {"300 K": [-0.04, 0.03, 0.13, 0.37], "600 K": [-0.17, -0.05, 0.1, 0.36], "900 K": [-0.33, -0.15, 0.05, 0.34]}, "conductivity_mass_in_electron_masses": {"300 K": [0.38, 0.41, 0.45, 0.49], "600 K": [0.44, 0.45, 0.47, 0.5], "900 K": [0.47, 0.47, 0.48, 0.51]}, "seebeck_mass_in_electron_masses": {"300 K": [0.51, 0.6, 0.88, 1.4], "600 K": [0.84, 0.87, 1.0, 1.3], "900 K": [1.1, 1.1, 1.1, 1.3]}, "highest_power_factor_over_relaxation_time_1e10_W_per_m_K2_s": {"300 K": 11, "600 K": 35, "900 K": 67}, "doping_at_that_power_factor_per_cm3": {"300 K": 6e+20, "600 K": 7e+20, "900 K": 9e+20}, "seebeck_coefficient_at_that_power_factor_microvolt_per_K": {"300 K": 55, "600 K": 97, "900 K": 119}, "with_a_coefficient_of_at_least_100_microvolt_per_K": {"highest_power_factor_over_relaxation_time_1e10_W_per_m_K2_s": {"300 K": 8.1, "600 K": 35}, "doping_at_that_power_factor_per_cm3": {"300 K": 1e+20, "600 K": 6e+20}, "seebeck_coefficient_at_that_power_factor_microvolt_per_K": {"300 K": 100, "600 K": 100}}, "gap_of_these_bands_eV": 1.57}, "structure": {"cell": {"a": 7.87, "b": 7.863, "c": 6.72, "beta": 125.5}, "sites": [["Zn", "4a", 0, 0.1345, 0], ["Ge", "4a", 0.0136, 0.3798, 0.5001], ["As", "4a", 0.1341, 0.1245, 0.7501], ["P", "4a", 0.1317, 0.3781, 0.2505]], "relaxed_in": "r²SCAN", "starting_structure": "a calculated one from the Open Quantum Materials Database"}, "ground_state": {"method": "r²SCAN", "program": "dft", "energy_above_hull_meV_per_atom": 3, "magnetic_order": "none"}, "notes_on_the_results": {"notes": ["The bands are r²SCAN's, corrected by a fit to HSE06's own levels at 62 k-points. Near the edges the fit misses a point that is left out of it by about 4 meV, on average.", "The bands have a gap of 1.57 eV, against a gap of 1.12 eV in r²SCAN with spin–orbit coupling.", "Within 0.3 eV of their top, the valence bands have maxima at Γ (one valley), at Γ (one valley, 0.08 eV lower) and at Γ (one valley, 0.27 eV lower).", "The undoped values hang on the gap, and the coefficient above all on the assumption that electrons and holes have the same relaxation time. At 900 K they hold only for a perfect crystal, since a real one's defects can outnumber so few carriers. At 300 and 600 K the gap is too wide for the sums to give them.", "The highest power factor is sought among the dopings of 10¹⁷ to 10²¹ per cm³ that give the coefficient the carriers' own sign, and leave the Fermi level within 0.5 eV of the gap. At 300 and 600 K its coefficient is under 100 μV/K in size, so the carriers' own conduction of heat would leave a poor thermoelectric."]}, "run_times": {"this_property": ["r²SCAN+SOC single point with band energies, 9 runs (8 atoms, 60 k-points): from 8 s (bands at 5 k-points) to 34 s (bands at 147 k-points) on 16 vCPUs (AMD EPYC), summing to 3.1 min.", "Gaussian-process model of a hybrid's correction to the bands, 4 runs: 3 to 4 s each on 4 vCPUs (AMD EPYC), summing to 14 s.", "HSE06+SOC single point with band energies, 3 runs (8 atoms, 3×3×3 k-mesh, light settings): from 91 s to 94 s (both of those: bands at 16 k-points) on 16 vCPUs (AMD EPYC), summing to 4.6 min.", "BoltzTraP2, band interpolation and Boltzmann transport (8 atoms, 16 bands, 608 irreducible k-points): 43 s on 4 vCPUs (AMD EPYC).", "BoltzTraP2, band interpolation and search for valleys (8 atoms, 16 bands, 608 irreducible k-points): 40 s on 4 vCPUs (AMD EPYC).", "Together these used 2.2 vCPU-hours."]}}